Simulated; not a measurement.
{"formula": "RbTa2Se4", "space_group": "C2/m", "property": "magnetic ground state among collinear orders", "method": {"name": "r²SCAN+rVV10", "program": "dft", "known_error": "On metals with no moment on V to Ni or in an f shell in our tests, it told rightly whether a magnet has a net moment or is an antiferromagnet in 4 of 7, gave moments to 7 of 18 that have no magnetic order, and made weak magnets' moments several times too large. Its competing phases and elements may have used any of our builds. Put on one zero, their energies agreed within 0.13 meV per atom in nine of ten, but about one magnetic run in fifty ended in another state."}, "notes": ["The moments are spins alone, and a site's is that within a sphere whose radius is about 0.4 of its atom's shortest bond.", "The values with spin–orbit coupling rest on a further run, with no atom moved and the spins started along c. All the others leave it out."], "caution": "Some of these results are doubtful; see the notes after them.", "structure": {"cell": {"a": 16.934, "b": 3.571, "c": 6.181, "beta": 102.66}, "sites": [["Rb", "2a", 0, 0, 0], ["Ta", "4i", 0.253, 0, 0.3026], ["Se", "4i", 0.1401, 0, 0.5263], ["Se", "4i", 0.3319, 0, 0.9669]], "relaxed_in": "r²SCAN+rVV10", "starting_structure": "a calculated one from the Alexandria database"}, "values": {"magnetic_order": "antiferromagnetic", "kind_of_order_is_decided_in_this_method": true, "net_moment_μB_per_formula_unit": 0.0, "site_moments_μB": {"Ta": [0.19, -0.19]}, "with_spin_orbit": {"sizes_of_spin_moments_μB": {"Ta": 0.18}}, "without_it_on_the_same_k_points": {"sizes_of_spin_moments_μB": {"Ta": 0.19}}, "list_of_orders": [{"order": "spins opposed in half of the Ta–Ta pairs at 3.04 Å and all at 8.18 Å", "energy_meV_per_magnetic_atom": -1.1}, {"order": "the ground state's order (spins opposed in half of the Ta–Ta pairs at 3.04 Å and none at 8.18 Å)", "energy_meV_per_magnetic_atom": -1.0}, {"order": "no moments", "energy_meV_per_magnetic_atom": 0}]}, "ground_state": {"method": "r²SCAN+rVV10", "program": "dft", "energy_above_hull_meV_per_atom": 73}, "notes_on_the_results": {"notes": ["By their coarse meshes of k-points, the list's energies can be several meV off.", "The crystal lies 73 meV per atom above another structure of this formula, one from our own calculations in space group P-6m2.", "Spins are opposed in half of the Ta–Ta pairs at 3.04 Å and in all at 3.57 Å. The spins form alternating (1 1 −1) layers, 3.1 Å apart. Only some starts reach its moments, and DFT often gives such a metal moments that the real one lacks, so this one's may not be real.", "This is the lowest state found from 15 collinear starts. The list's distances and energies, per Ta, are from rougher runs with fewer k-points, on the structure relaxed from parallel spins. With the two compared states relaxed and with the full k-points, this state lies 8.3 meV per Ta below the state without moments. The order that is lowest in the list has no final run to set against this one, so the pattern of the opposed spins is in doubt.", "In its magnetic order, a distortion strains the crystal by up to 0.2% and shifts atoms by up to 0.03 Å, which is averaged out in the structure that is given. Before that averaging, Ta has 6 Se at 2.59 to 2.70 Å."]}}